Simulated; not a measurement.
{"material": "amorphous Al₀.₆Sc₀.₄O₁.₂₉N₀.₁₄ on monolayer WS₂", "family": "amorphous insulators on monolayer channels", "design": {"channel": "WS2", "host": "Al", "guest": "Sc", "share": 0.4, "nitrogen": 0.1}, "what": "one cell of amorphous Al₀.₆Sc₀.₄O₁.₂₉N₀.₁₄", "formula": "Al29Sc20N7O63", "method": "Quenched from the melt with the learned potential PET-MAD, which also gave the vibrations, and relaxed with its cell in r²SCAN (our DFT code). The gap with vibrations is from one snapshot, so its difference from the gap at rest is noisy. A gap is at Γ. It passes over one filled level for every 20 anions, and up to as many empty ones that are spread over fewer than ten atoms. The number of empty levels that are passed over is 0 in r²SCAN, 0 in HSE06, and in dielectric-dependent PBE0 0 at rest and 1 in the snapshot. So those four gaps may not all end on the same level. With no empty level passed over in each, and the same filled ones, the gaps would be 3.90, 4.98, 6.02 and 6.06 eV. Our DFT code is version 0.2.0, and VASP is version 6.6.1, in our patched build r10. PET-MAD gives forces in two ways, as the gradient of its energy and by a quicker direct prediction, which needn't agree with it. This cell was quenched with the gradient, and the glasses in the method's own check against measurements with the direct forces. The optical permittivity is from r²SCAN in VASP.", "check_against_measurements": {"summary": "This method failed its check, against 20 barriers for holes by photoemission on MoS₂ and WS₂ of one or more layers. A change of insulator was 1.31 eV off (root mean square), where 0.5 was allowed and predicting no change gives 1.28. The values were 1.0 eV off, and the worst, one each of TiO₂ and ZnO, 2.5 eV. Three changes of channel on silica were 0.95 eV off, against 0.57. Six conduction edges by internal photoemission were from 0.4 eV too low to 1.4 eV too high. These figures are from before hydrogen was tethered to the anions in the melt. The channel's gap, which the barrier for electrons subtracts, is unchecked, as are the density, the permittivity and the bonds.", "properties": {}}, "caveats": ["By our own rule, a cell is partly crystallised if its cations' strongest Bragg peak is over half a perfect crystal's. Glassy ones have 0.15 to 0.4 of it, and some lie between.", "The hybrid's gaps of these glasses can miss those of real films by about 2 eV either way. Silica's is 9.9 eV against a measured 8.9 (Afanas'ev and Stesmans, 2000)."], "quench_ps": 13.8, "partly_crystallised": false, "density_g_cm3": 3.364, "optical_permittivity_zz": 3.554, "gap_ev": {"r2scan": 3.902, "hse06": 4.985, "dielectric_dependent_pbe0": 6.019, "dielectric_dependent_pbe0_with_vibrations": 6.125}, "cations": {"Al": {"anions_around": 4.552, "median_bond_angstrom": 1.823}, "Sc": {"anions_around": 5.75, "median_bond_angstrom": 2.124}}, "largest_force_left_ev_angstrom": 0.034, "structure_from_learned_potential": {"lattice_angstrom": [[11.147, 0.0, 0.0], [0.0, 11.147, 0.0], [0.0, 0.0, 11.147]], "sites_fractional": [["Sc", 0.9377, 0.1828, 0.413], ["Al", 0.0935, 0.1854, 0.0043], ["Sc", 0.6385, 0.9709, 0.4134], ["Al", 0.9667, 0.9039, 0.4121], ["Sc", 0.2087, 0.0098, 0.7828], ["O", 0.4439, 0.5928, 0.6362], ["O", 0.2435, 0.8356, 0.8483], ["O", 0.7093, 0.864, 0.1332], ["O", 0.9728, 0.2825, 0.9757], ["Al", 0.9127, 0.8021, 0.6715], ["O", 0.3027, 0.4717, 0.786], ["Al", 0.6415, 0.865, 0.7614], ["O", 0.2706, 0.3436, 0.2496], ["N", 0.457, 0.547, 0.3771], ["Sc", 0.4894, 0.1149, 0.7246], ["Al", 0.1838, 0.7199, 0.5021], ["O", 0.6304, 0.0914, 0.0194], ["Al", 0.1095, 0.335, 0.2262], ["O", 0.1057, 0.1843, 0.162], ["Sc", 0.2928, 0.8335, 0.0505], ["O", 0.4379, 0.6833, 0.9116], ["O", 0.8748, 0.0974, 0.7856], ["O", 0.0345, 0.411, 0.7048], ["O", 0.0205, 0.8969, 0.746], ["O", 0.6699, 0.3049, 0.1456], ["O", 0.9612, 0.8254, 0.9549], ["Sc", 0.163, 0.3867, 0.8486], ["O", 0.248, 0.5797, 0.2732], ["Sc", 0.2488, 0.2241, 0.5922], ["N", 0.0045, 0.3529, 0.3426], ["O", 0.783, 0.2982, 0.3816], ["O", 0.3366, 0.4716, 0.051], ["Al", 0.9622, 0.5034, 0.0412], ["O", 0.7752, 0.8727, 0.6825], ["O", 0.6489, 0.7902, 0.3822], ["O", 0.0468, 0.5268, 0.8989], ["O", 0.679, 0.6356, 0.0989], ["O", 0.9181, 0.7746, 0.5169], ["Al", 0.2169, 0.5618, 0.1165], ["Sc", 0.5389, 0.7141, 0.5055], ["O", 0.8223, 0.5168, 0.9183], ["O", 0.2712, 0.085, 0.3287], ["Sc", 0.0676, 0.417, 0.5057], ["Al", 0.6876, 0.2219, 0.2786], ["Al", 0.3764, 0.6714, 0.3018], ["Sc", 0.2957, 0.9528, 0.4511], ["Al", 0.785, 0.3685, 0.5663], ["Al", 0.5802, 0.2591, 0.0191], ["Sc", 0.444, 0.1243, 0.2736], ["O", 0.6627, 0.7854, 0.8938], ["O", 0.5937, 0.4307, 0.997], ["O", 0.7439, 0.2661, 0.9305], ["O", 0.5187, 0.2153, 0.8726], ["Al", 0.3012, 0.5229, 0.6334], ["O", 0.6433, 0.0234, 0.7909], ["O", 0.8014, 0.4089, 0.7254], ["Al", 0.7084, 0.4127, 0.8623], ["Al", 0.5715, 0.434, 0.3751], ["O", 0.8279, 0.1543, 0.1814], ["O", 0.9289, 0.6678, 0.7553], ["O", 0.6395, 0.0685, 0.2609], ["O", 0.6898, 0.4879, 0.2889], ["Al", 0.8391, 0.2701, 0.0699], ["Al", 0.7381, 0.0226, 0.1241], ["O", 0.6684, 0.6265, 0.5756], ["Al", 0.9528, 0.9751, 0.8816], ["Al", 0.8575, 0.4377, 0.3156], ["N", 0.5318, 0.2718, 0.3548], ["O", 0.8796, 0.5993, 0.3196], ["O", 0.0287, 0.0415, 0.3472], ["O", 0.9226, 0.8328, 0.2742], ["Sc", 0.7742, 0.0559, 0.6279], ["O", 0.1256, 0.8615, 0.4627], ["Sc", 0.8055, 0.7017, 0.9631], ["O", 0.5824, 0.4681, 0.7857], ["Al", 0.5453, 0.2378, 0.5148], ["Al", 0.7391, 0.1031, 0.8926], ["N", 0.6132, 0.0985, 0.5609], ["Sc", 0.9843, 0.2314, 0.7076], ["Sc", 0.7676, 0.7281, 0.2518], ["O", 0.8391, 0.003, 0.465], ["O", 0.2299, 0.6725, 0.6517], ["Al", 0.9254, 0.5091, 0.781], ["O", 0.8521, 0.422, 0.1351], ["Al", 0.5839, 0.5165, 0.6413], ["Al", 0.3133, 0.4556, 0.3647], ["O", 0.4105, 0.7421, 0.1673], ["Al", 0.4602, 0.0796, 0.9765], ["N", 0.4352, 0.1979, 0.0974], ["Al", 0.1431, 0.0525, 0.2432], ["O", 0.3681, 0.0469, 0.8456], ["O", 0.0882, 0.0519, 0.9228], ["O", 0.9198, 0.6497, 0.0927], ["O", 0.3321, 0.7561, 0.4348], ["Al", 0.6842, 0.4748, 0.1288], ["O", 0.0706, 0.2239, 0.5413], ["O", 0.6228, 0.3908, 0.5416], ["Sc", 0.0268, 0.7945, 0.1278], ["O", 0.0951, 0.4557, 0.1215], ["O", 0.8491, 0.2246, 0.5843], ["O", 0.4506, 0.9291, 0.0311], ["O", 0.8381, 0.0205, 0.9885], ["Sc", 0.0938, 0.7238, 0.8667], ["O", 0.4621, 0.9743, 0.3921], ["O", 0.2196, 0.2775, 0.9815], ["Al", 0.3248, 0.3159, 0.0955], ["O", 0.5134, 0.8291, 0.6723], ["O", 0.2799, 0.0386, 0.6107], ["Al", 0.9271, 0.6277, 0.4635], ["O", 0.165, 0.2148, 0.7543], ["O", 0.1665, 0.926, 0.1507], ["O", 0.4262, 0.2492, 0.6175], ["Sc", 0.4462, 0.5083, 0.9062], ["O", 0.8805, 0.4809, 0.5116], ["Sc", 0.3772, 0.7454, 0.7561], ["Sc", 0.5586, 0.7841, 0.0525], ["N", 0.255, 0.4163, 0.516], ["O", 0.0826, 0.6024, 0.476], ["N", 0.1666, 0.6981, 0.0428]]}, "structure_after_r2scan": {"lattice_angstrom": [[11.257, 0.026, 0.09], [0.026, 10.981, -0.228], [0.09, -0.228, 11.138]], "sites_fractional": [["Sc", 0.9352, 0.1807, 0.4118], ["Al", 0.0925, 0.1847, 0.0061], ["Sc", 0.638, 0.9718, 0.4062], ["Al", 0.9721, 0.9032, 0.4118], ["Sc", 0.2123, 0.0089, 0.7835], ["O", 0.4421, 0.5913, 0.6414], ["O", 0.2428, 0.8343, 0.8526], ["O", 0.7224, 0.8592, 0.1211], ["O", 0.9731, 0.28, 0.9758], ["Al", 0.9193, 0.8002, 0.6705], ["O", 0.295, 0.4747, 0.7892], ["Al", 0.6449, 0.8615, 0.7611], ["O", 0.2651, 0.3456, 0.2481], ["N", 0.4551, 0.5455, 0.3773], ["Sc", 0.4891, 0.113, 0.7227], ["Al", 0.1856, 0.7199, 0.5044], ["O", 0.6315, 0.0916, 0.0137], ["Al", 0.1062, 0.3387, 0.2269], ["O", 0.1066, 0.1841, 0.1626], ["Sc", 0.2954, 0.8277, 0.046], ["O", 0.4318, 0.6875, 0.9177], ["O", 0.8777, 0.0961, 0.781], ["O", 0.0289, 0.4059, 0.7078], ["O", 0.0267, 0.8965, 0.742], ["O", 0.6668, 0.3067, 0.1456], ["O", 0.9643, 0.8245, 0.9509], ["Sc", 0.1578, 0.3848, 0.8513], ["O", 0.2476, 0.5832, 0.2773], ["Sc", 0.2487, 0.2191, 0.5863], ["N", 0.0006, 0.3518, 0.3449], ["O", 0.7805, 0.2961, 0.3824], ["O", 0.3333, 0.4712, 0.0534], ["Al", 0.9585, 0.5114, 0.0467], ["O", 0.7823, 0.8694, 0.6895], ["O", 0.6503, 0.7885, 0.3821], ["O", 0.0394, 0.5267, 0.9025], ["O", 0.6753, 0.6374, 0.1084], ["O", 0.9218, 0.7782, 0.5145], ["Al", 0.213, 0.563, 0.1213], ["Sc", 0.5402, 0.7128, 0.5048], ["O", 0.8176, 0.5279, 0.9195], ["O", 0.2729, 0.0895, 0.3332], ["Sc", 0.0662, 0.4145, 0.5097], ["Al", 0.6874, 0.221, 0.2741], ["Al", 0.3781, 0.6706, 0.3025], ["Sc", 0.2992, 0.95, 0.4472], ["Al", 0.7827, 0.3691, 0.5662], ["Al", 0.5786, 0.262, 0.0179], ["Sc", 0.4449, 0.1205, 0.2674], ["O", 0.6562, 0.7826, 0.8928], ["O", 0.5913, 0.435, 0.0009], ["O", 0.7437, 0.2699, 0.9275], ["O", 0.5164, 0.2176, 0.8722], ["Al", 0.2999, 0.5226, 0.6371], ["O", 0.6443, 0.0248, 0.7854], ["O", 0.7942, 0.4168, 0.7248], ["Al", 0.7048, 0.4203, 0.8649], ["Al", 0.5707, 0.4325, 0.3786], ["O", 0.8261, 0.1565, 0.1744], ["O", 0.9421, 0.6631, 0.7432], ["O", 0.6423, 0.0647, 0.253], ["O", 0.6902, 0.4888, 0.2962], ["Al", 0.8381, 0.2722, 0.0653], ["Al", 0.7393, 0.022, 0.1147], ["O", 0.6646, 0.6278, 0.5795], ["Al", 0.9558, 0.9742, 0.876], ["Al", 0.8544, 0.4367, 0.321], ["N", 0.5322, 0.2679, 0.3545], ["O", 0.8835, 0.5975, 0.3221], ["O", 0.0321, 0.0404, 0.3454], ["O", 0.9264, 0.8334, 0.2738], ["Sc", 0.7738, 0.0539, 0.6252], ["O", 0.1291, 0.8604, 0.4578], ["Sc", 0.801, 0.7193, 0.9755], ["O", 0.5776, 0.4697, 0.7898], ["Al", 0.5442, 0.236, 0.514], ["Al", 0.7409, 0.1038, 0.887], ["N", 0.6148, 0.0973, 0.5584], ["Sc", 0.9873, 0.225, 0.703], ["Sc", 0.7772, 0.7256, 0.2522], ["O", 0.8425, 0.0021, 0.4627], ["O", 0.2308, 0.6756, 0.6533], ["Al", 0.9205, 0.5101, 0.7834], ["O", 0.8483, 0.4259, 0.1333], ["Al", 0.5828, 0.5183, 0.6473], ["Al", 0.3113, 0.4559, 0.3654], ["O", 0.4102, 0.7398, 0.169], ["Al", 0.4635, 0.0764, 0.9753], ["N", 0.4356, 0.1998, 0.0962], ["Al", 0.1482, 0.0565, 0.2448], ["O", 0.3744, 0.037, 0.8447], ["O", 0.0888, 0.0493, 0.922], ["O", 0.9138, 0.6596, 0.0998], ["O", 0.336, 0.7569, 0.4405], ["Al", 0.6818, 0.4765, 0.1345], ["O", 0.0715, 0.2196, 0.5375], ["O", 0.6208, 0.3901, 0.5435], ["Sc", 0.03, 0.803, 0.1245], ["O", 0.0892, 0.46, 0.1257], ["O", 0.8493, 0.225, 0.5845], ["O", 0.4517, 0.9323, 0.0424], ["O", 0.8369, 0.0186, 0.9789], ["Sc", 0.0962, 0.7187, 0.8618], ["O", 0.4637, 0.9741, 0.3843], ["O", 0.2175, 0.2755, 0.9807], ["Al", 0.3218, 0.3147, 0.0944], ["O", 0.5162, 0.8304, 0.6735], ["O", 0.2839, 0.0331, 0.6109], ["Al", 0.931, 0.6266, 0.4654], ["O", 0.1656, 0.2115, 0.751], ["O", 0.1724, 0.9281, 0.1488], ["O", 0.424, 0.2455, 0.6161], ["Sc", 0.4405, 0.5079, 0.9093], ["O", 0.8784, 0.4816, 0.5123], ["Sc", 0.3807, 0.7484, 0.7585], ["Sc", 0.5559, 0.7821, 0.0574], ["N", 0.2536, 0.414, 0.5163], ["O", 0.0837, 0.6008, 0.4803], ["N", 0.1651, 0.6953, 0.0418]]}, "run_times": ["r²SCAN and HSE06 on the channel in our DFT code, 2 runs (3 to 12 atoms): 22 to 28 s each on 16 vCPUs (AMD EPYC, Intel Xeon).", "melt and quench of the film with PET-MAD, 16 runs (145 atoms): 1,000 to 2,717 s each on 4 vCPUs (AMD EPYC, Intel Xeon).", "relaxation of the sheet on the film with PET-MAD and D3, 16 runs (181 atoms): 473 to 828 s each on 4 vCPUs (AMD EPYC).", "r²SCAN+rVV10 relaxation of the stack in our DFT code, 16 runs (181 atoms): 80 to 136 s each on 16 vCPUs (AMD EPYC, Intel Xeon).", "melt, quench and vibrations of the glass with PET-MAD, on its energy's gradient, 6 runs (119 atoms): 4,737 to 4,885 s each on 4 vCPUs (AMD EPYC).", "r²SCAN relaxation of the glass in our DFT code, 6 runs (119 atoms): 87 to 179 s each on 16 vCPUs (AMD EPYC, Intel Xeon).", "levels of the glass in our DFT code, once with HSE06 and twice with dielectric-dependent PBE0, 6 runs (119 atoms): 239 to 469 s each on 16 vCPUs (AMD EPYC)."]}